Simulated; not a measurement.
{"formula": "Cu3Sn", "space_group": "Cmcm", "property": "relaxed structure and ground state", "method": {"name": "r²SCAN+D4", "program": "dft", "in_general": "The crystal is relaxed with density functional theory in a plane-wave PAW code, using r²SCAN+D4, with spin. That is r²SCAN, a meta-GGA functional, with the D4 correction for dispersion forces. DFT starts from a learned potential's guess (PET-MAD or PET-OMat) where that lies near the starting structure, and from the starting structure too where the guess goes far. A few collinear magnetic orders are tried wherever a moment survives, and the relaxation keeps the starting symmetry unless such an order lowers it. All this is at 0 K, for perfectly ordered crystals, without zero-point energy, spin–orbit coupling or a Hubbard U. D4 adds an attraction between pairs of atoms, whose strength goes by their elements, their numbers of neighbours and their estimated charges, and a term for triples. For many elements the pairs' strength can change abruptly with the number of neighbours, which put steps of up to 40 meV per atom in the energies of their measured crystals as we scaled the cells. Such steps turned up with Be, Na, Mg, K, Ca, Cr, Mn, Fe, Co, Ni, Rb, Sr, Tc, Ru, Pd, In, Sn, Cs, Ba, Eu, Re, Os, Tl and Pb, though seldom with some of them. Smaller ones, of up to about 7 meV per atom, also turned up with some of the other elements, most often Mo and W.", "caveats": ["Grey tin, the reference for Sn, really lies about 0.02 eV per atom below white tin, the metal (Mehl et al., arXiv:2010.07168), and r²SCAN makes that 0.13. So a metal's formation energy can be about 0.1 eV too high for each Sn atom, as our fit to measured intermetallics also finds, with a wide scatter. That changes its energy above competing phases only as far as elemental Sn is one of those competing phases."]}, "notes": ["Grey tin, the reference for Sn, really lies about 0.02 eV per atom below white tin, the metal (Mehl et al., arXiv:2010.07168), and r²SCAN makes that 0.13. So a metal's formation energy can be about 0.1 eV too high for each Sn atom, as our fit to measured intermetallics also finds, with a wide scatter. That changes its energy above competing phases only as far as elemental Sn is one of those competing phases.", "The dispersion term of r²SCAN+D4 can change abruptly with an atom's number of neighbours. As we scaled measured crystals' cells, this put steps of up to 7 meV per atom in the energies of some with Sn. We didn't check this crystal or its elements' references for such a step. One could make its cell and energy wrong."], "values": {"volume_Å3_per_atom": 13.83, "density_g_per_cm3": 9.29, "formation_energy_eV_per_atom": 0.022, "band_gap_eV": 0.0, "magnetic_order": "none"}, "structure": {"cell": {"a": 5.455, "b": 47.584, "c": 4.262}, "sites": [["Cu", "4c", 0, 0.0303, 0.25], ["Cu", "4c", 0, 0.1295, 0.25], ["Cu", "4c", 0, 0.2298, 0.25], ["Cu", "4c", 0, 0.33, 0.25], ["Cu", "4c", 0, 0.4307, 0.25], ["Cu", "8g", 0.2372, 0.9843, 0.25], ["Cu", "8g", 0.2446, 0.5843, 0.25], ["Cu", "8g", 0.2464, 0.6844, 0.25], ["Cu", "8g", 0.247, 0.7845, 0.25], ["Cu", "8g", 0.2488, 0.8844, 0.25], ["Sn", "4c", 0, 0.534, 0.25], ["Sn", "4c", 0, 0.6344, 0.25], ["Sn", "4c", 0, 0.7343, 0.25], ["Sn", "4c", 0, 0.8343, 0.25], ["Sn", "4c", 0, 0.9336, 0.25]], "relaxed_in": "r²SCAN+D4", "starting_structure": "a measured one from the Crystallography Open Database", "before_relaxation": {"space_group": "Cmcm", "cell": {"a": 5.52, "b": 47.79, "c": 4.333}, "sites": [["Cu", "4c", 0, 0.0309, 0.25], ["Cu", "4c", 0, 0.1304, 0.25], ["Cu", "4c", 0, 0.2308, 0.25], ["Cu", "4c", 0, 0.3308, 0.25], ["Cu", "4c", 0, 0.4314, 0.25], ["Cu", "8g", 0.2385, 0.984, 0.25], ["Cu", "8g", 0.2466, 0.5841, 0.25], ["Cu", "8g", 0.2474, 0.6843, 0.25], ["Cu", "8g", 0.248, 0.784, 0.25], ["Cu", "8g", 0.2489, 0.8838, 0.25], ["Sn", "4c", 0, 0.5338, 0.25], ["Sn", "4c", 0, 0.6338, 0.25], ["Sn", "4c", 0, 0.7339, 0.25], ["Sn", "4c", 0, 0.8337, 0.25], ["Sn", "4c", 0, 0.9332, 0.25]]}}, "measured": ["Measured at 293 K: a = 5.520 Å, b = 47.790 Å and c = 4.333 Å (Müller and Lidin, Acta Crystallographica B, 2014; COD 2310774). The relaxed volume is 3.2% smaller. In the measured cell, the relaxed fractional coordinates put every atom within 0.05 Å of its measured place."], "notes_on_the_results": {"notes": ["Relaxed Cu₃Sn: space group Cmcm, 40 atoms in the primitive cell, 13.83 Å³ per atom, 9.29 g/cm³", "Neighbours: Cu1, Cu3 and Cu4 have 8 Cu (6 at 2.54 to 2.61 and 2 at 2.92 to 2.95 Å) and 4 Sn at 2.72 to 2.74 Å [anticuboctahedron]. Cu2 and Cu5 have 8 Cu (6 at 2.56 to 2.61 and 2 at 2.93 to 2.95 Å) and 4 Sn at 2.72 to 2.74 Å [anticuboctahedron]. Cu6, Cu7, Cu8, Cu9 and Cu10 have 8 Cu at 2.54 to 2.95 Å and 4 Sn at 2.68 to 2.76 Å [anticuboctahedron]. Sn1, Sn2, Sn3, Sn4 and Sn5 have 12 Cu at 2.68 to 2.76 Å [anticuboctahedron]. The shortest Sn–Sn distance is 3.77 Å.", "Formation energy: 0.022 eV per atom, from fcc Cu (space group Fm-3m) and grey Sn (space group Fd-3m).", "Magnetism: no moments. No lower state came from starting with parallel spins.", "Band gap (r²SCAN+D4): none, so it is a metal. The density of states at the Fermi level, averaged over about 0.1 eV, is 0.25 per eV per atom."]}, "run_times": {"this_calculation": ["The learned potential PET-MAD, first guess at the structure, which DFT may not use (40 atoms): 15 s on 4 vCPUs (Intel Xeon).", "r²SCAN+D4 single point, 5 runs (40 atoms): from 40 s (56 k-points, light settings) to 90 s (196 k-points) on 16 vCPUs, summing to 5.4 min.", "r²SCAN+D4 relaxation, 2 runs (40 atoms): 64 s (70 k-points, 5 steps) and 1.7 min (196 k-points, 4 steps) on 16 vCPUs (AMD EPYC).", "r²SCAN+D4 single point with band energies (40 atoms, 84 k-points, bands at 95 k-points): 1.8 min on 16 vCPUs (Intel Xeon).", "Together these used 2.7 vCPU-hours."]}}